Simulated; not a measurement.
{"formula": "MnSn2", "space_group": "I4/mcm", "property": "Bader charges", "method": {"name": "r²SCAN, with Bader's analysis of the density", "program": "our DFT code", "known_error": "In our tests on over 100 crystals, our DFT code's and VASP's mean charges of an element differed by 0.01 e in the median, and by about 0.3 e at most, in perchlorates, where our DFT code's match a calculation with all the electrons."}, "notes": ["Sites are numbered by element in the order of the structure's list, and are given only where an element's atoms differ by 0.05 e or more.", "A range is over the atoms of one site, which the magnetic order or its distortion makes unlike.", "A Bader charge is not an oxidation state: in a salt it's usually smaller, and in an alloy it also counts how the atoms share the space.", "Our own script averages the atoms' charges, and gives any maximum of the density on a bond between two like atoms of a non-metal or metalloid to those atoms.", "Electrons between the atoms, as in an electride, count as an atom's unless the density has a maximum there.", "The values leave out spin–orbit coupling.", "The remaining notes are on the crystal's structure and ground state.", "r²SCAN puts grey tin, the reference for Sn, about 0.1 eV per atom too far below white tin, the metal (against the real difference in Mehl et al., arXiv:2010.07168). So a metal's formation energy can be about 0.1 eV too high for each Sn atom, as our fit to measured intermetallics also finds, with a wide scatter. That changes its energy above the hull only where elemental Sn is a competing phase.", "r²SCAN can give a metal moments that are too large, or that the real one lacks, and can choose the wrong order.", "r²SCAN's large moments on Mn made several metals' volumes over 5% too large in our tests."], "caution": "The crystal's structure or ground state is in some doubt; see the notes after the results.", "structure": {"cell": {"a": 6.734, "c": 5.577}, "sites": [["Mn", "4a", 0, 0, 0.25], ["Sn", "8h", 0.1656, 0.6656, 0]], "relaxed_in": "r²SCAN", "starting_structure": "a measured one from the Crystallography Open Database"}, "values": {"mean_charges_e": {"Mn": 0.28, "Sn": -0.14}, "charges_of_unlike_sites_e": {"Sn": {"from": -0.17, "to": -0.1}}, "mean_basin_volumes_Å3": {"Mn": 14.1, "Sn": 24.6}}, "ground_state": {"method": "r²SCAN", "program": "our DFT code", "energy_above_hull_meV_per_atom": 49, "magnetic_order": "antiferromagnetic"}, "notes_on_the_results": {"notes": ["The remaining notes are on the crystal's structure and ground state.", "Its volume ends 6% larger than in the measured structure from which it began, which is beyond the usual error.", "In its magnetic order, a distortion shifts atoms by up to 0.03 Å, which is averaged out in the structure that is given."]}, "run_times": {"this_property": ["Our DFT code, r²SCAN single point with Bader charges (24 atoms, 192 k-points, spin-polarised): 1.9 min on 16 vCPUs (Intel Xeon)."]}}